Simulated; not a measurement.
{"formula": "ScAuZn", "space_group": "P-6m2", "property": "Mössbauer parameters", "of": {"nucleus": "197Au"}, "method": {"name": "r²SCAN", "program": "dft", "known_error": "Those of linear gold(I) were 11 to 38% too small, and those of square-planar gold(III) up to 1.9 mm/s off, most of all where the measured one is near zero."}, "notes": ["Spin–orbit coupling is left out, which can move the gradients at and beside Au. In our tests it moved some heavy elements' by next to nothing, and Bi's in Bi₂Se₃ by over half.", "The line was fitted to shifts from −1.47 to +2.45 mm/s, so one outside that range may be further off."], "values": {"sites": {"Au": {"isomer_shift_mm_per_s": null, "quadrupole_splitting_mm_per_s": 3.89, "Vzz_1e21_V_per_m2": 36.7, "asymmetry": 0, "Vzz_axis": "along c"}}}, "structure": {"cell": {"a": 4.432, "c": 3.169}, "sites": [["Sc", "1a", 0, 0, 0], ["Au", "1d", "1/3", "2/3", 0.5], ["Zn", "1f", "2/3", "1/3", 0.5]], "relaxed_in": "r²SCAN", "starting_structure": "a calculated one from the Alexandria database"}, "ground_state": {"method": "r²SCAN", "program": "dft", "energy_above_hull_meV_per_atom": null, "magnetic_order": "none"}, "notes_on_the_results": {"notes": ["The parameters are for atoms at rest. Velocities are for the γ ray of 77.3 keV. The splitting has the sign of eQVzz, for the ground level's tabulated quadrupole moment Q of +547 mb (Stone, IAEA, INDC(NDS)-0833, 2021).", "At Au the isomer shift comes out as +4.68 mm/s.", "By Löwdin's projections in the DFT code, Au's d orbitals hold 9.65 electrons, and dxy + dx²−y² − (dxz + dyz)/2 − dz² is −0.05, with z along the axis of Vzz. These counts move charge from anions to cations, so they compare only between sites with like neighbours, and to about 0.03 electron. A positive imbalance makes Vzz more positive, but uneven p orbitals, which aren't counted, often outweigh it.", "The isomer shift is against a source in Pt, from the density at the nucleus by a straight line that is fitted to the measured shifts of 12 sites. It misses those by nearly a fifth of their range, so the shift isn't given as a value.", "The remaining notes are on the crystal's structure and ground state.", "We don't give the energy above the hull, which is in doubt."]}, "run_times": {"this_property": ["r²SCAN single point with electric field gradients (3 atoms, 21,875 k-points): 78 s on 4 vCPUs (Intel Xeon).", "r²SCAN single point with electric field gradients on a coarser k-mesh as a check (3 atoms, 9,386 k-points): 40 s on 4 vCPUs (Intel Xeon).", "r²SCAN single point (3 atoms, 4,725 k-points): 30 s on 4 vCPUs (Intel Xeon).", "Together these used 9.9 vCPU-minutes."]}}